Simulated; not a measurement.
{"series": "Dopants on 2.08% of the Ge sites of rutile GeO₂ (7.5×10²⁰ cm⁻³)", "what_changes": "the dopant", "about": "These values are gathered from the members' own records, and the series may have further members that aren't given here. A pair of members is compared in the methods that have both. The methods disagree on it if two put it in opposite orders, each by more than any stated margin, and it's otherwise too close to tell if one is within that margin. Signs are counted likewise. A percentage is null where the mean size is within the margin. Agreement between methods doesn't show that they're right.", "quantities": [{"quantity": "free electrons for each dopant, with holes negative", "methods_and_checks": ["Plane-wave PAW calculations in VASP 6.6.1 (our patched build) of ordered supercells with the undoped lattice, on r²SCAN's structures (with rVV10 in a layered host), with no spin–orbit coupling. Our own script unfolds their bands onto the host's."], "members": [{"member": "Si", "r²SCAN": 0.0, "TASK": 0.0, "LAK": 0.0}, {"member": "Ti", "note": "In TASK and LAK other states lie between the host's edges, so the cell's own gap is narrower.", "r²SCAN": 0.0, "TASK": 0.0, "LAK": 0.0}, {"member": "Zr", "r²SCAN": 0.0, "TASK": 0.0, "LAK": 0.0}, {"member": "Nb", "note": "In r²SCAN, TASK and LAK it has a moment. In r²SCAN, TASK and LAK other states lie between the host's edges, so the cell's own gap is narrower.", "r²SCAN": 0.0, "TASK": 0.0, "LAK": 0.0}, {"member": "Mo", "note": "In r²SCAN, TASK and LAK it has a moment. In r²SCAN, TASK and LAK other states lie between the host's edges, so the cell's own gap is narrower.", "r²SCAN": 0.0, "TASK": 0.0, "LAK": 0.0}, {"member": "Sn", "r²SCAN": 0.0, "TASK": 0.0, "LAK": 0.0}, {"member": "Sb", "r²SCAN": 1.0, "TASK": 1.0, "LAK": 1.0}, {"member": "Ce", "note": "Another site or form lies close, and the other methods might prefer it. In TASK and LAK other states lie between the host's edges, so the cell's own gap is narrower.", "r²SCAN": 0.0, "TASK": 0.0, "LAK": 0.0}, {"member": "Hf", "r²SCAN": 0.0, "TASK": 0.0, "LAK": 0.0}, {"member": "Ta", "note": "In r²SCAN, TASK and LAK it has a moment. In r²SCAN and LAK its own states pin the Fermi level, so its carriers are a rough estimate, which is very sensitive to its bonds and the k-mesh. In TASK other states lie between the host's edges, so the cell's own gap is narrower.", "r²SCAN": 0.27, "TASK": 0.0, "LAK": 0.04}, {"member": "W", "note": "Another site or form lies close, and the other methods might prefer it. In r²SCAN, TASK and LAK it has a moment. In r²SCAN its own states pin the Fermi level, so its carriers are a rough estimate, which is very sensitive to its bonds and the k-mesh. In TASK and LAK other states lie between the host's edges, so the cell's own gap is narrower.", "r²SCAN": 0.11, "TASK": 0.0, "LAK": 0.0}], "agreement": {"margin": 0.15, "all methods": {"on_each_member's_sign": {"agree": 1, "disagree": 0, "too_close_to_tell": 10}, "on_each_pair's_order": {"agree": 10, "disagree": 0, "too_close_to_tell": 45}}, "TASK against r²SCAN": {"on_each_member's_sign": {"agree": 1, "disagree": 0, "too_close_to_tell": 10}, "on_each_pair's_order": {"agree": 10, "disagree": 0, "too_close_to_tell": 45}, "mean_difference": -0.0345, "mean_absolute_difference_as_percent_of_the_mean_size": null, "mean_absolute_difference_in_changes_between_members_as_percent_of_their_mean_size": 27.9}, "LAK against r²SCAN": {"on_each_member's_sign": {"agree": 1, "disagree": 0, "too_close_to_tell": 10}, "on_each_pair's_order": {"agree": 10, "disagree": 0, "too_close_to_tell": 45}, "mean_difference": -0.0309, "mean_absolute_difference_as_percent_of_the_mean_size": null, "mean_absolute_difference_in_changes_between_members_as_percent_of_their_mean_size": 24.8}}}, {"quantity": "the gap between the cell's own filled and empty bands, at the undoped lattice, in eV", "methods_and_checks": ["Plane-wave PAW calculations in VASP 6.6.1 (our patched build) of ordered supercells with the undoped lattice, on r²SCAN's structures (with rVV10 in a layered host), with no spin–orbit coupling. Our own script unfolds their bands onto the host's. It's over the k-points that were run, and counts the dopant's own bands. It's negative where they overlap, and isn't given where the carriers are clearly free or a band is partly filled."], "members": [{"member": "Si", "r²SCAN": 2.453, "TASK": 3.381, "LAK": 2.865}, {"member": "Ti", "note": "In TASK and LAK other states lie between the host's edges, so the cell's own gap is narrower.", "r²SCAN": 2.548, "TASK": 3.126, "LAK": 2.896}, {"member": "Zr", "r²SCAN": 2.57, "TASK": 3.497, "LAK": 2.987}, {"member": "Nb", "note": "In r²SCAN, TASK and LAK it has a moment. In r²SCAN, TASK and LAK other states lie between the host's edges, so the cell's own gap is narrower.", "r²SCAN": 0.18, "TASK": 0.748, "LAK": 0.615}, {"member": "Mo", "note": "In r²SCAN, TASK and LAK it has a moment. In r²SCAN, TASK and LAK other states lie between the host's edges, so the cell's own gap is narrower.", "r²SCAN": 0.552, "TASK": 0.571, "LAK": 0.895}, {"member": "Sn", "r²SCAN": 2.502, "TASK": 3.429, "LAK": 2.922}, {"member": "Ce", "note": "Another site or form lies close, and the other methods might prefer it. In TASK and LAK other states lie between the host's edges, so the cell's own gap is narrower.", "r²SCAN": 2.552, "TASK": 2.845, "LAK": 2.659}, {"member": "Hf", "r²SCAN": 2.562, "TASK": 3.49, "LAK": 2.979}, {"member": "Ta", "note": "In r²SCAN, TASK and LAK it has a moment. In r²SCAN and LAK its own states pin the Fermi level, so its carriers are a rough estimate, which is very sensitive to its bonds and the k-mesh. In TASK other states lie between the host's edges, so the cell's own gap is narrower.", "TASK": 0.096}, {"member": "W", "note": "Another site or form lies close, and the other methods might prefer it. In r²SCAN, TASK and LAK it has a moment. In r²SCAN its own states pin the Fermi level, so its carriers are a rough estimate, which is very sensitive to its bonds and the k-mesh. In TASK and LAK other states lie between the host's edges, so the cell's own gap is narrower.", "TASK": 0.397, "LAK": 0.147}], "agreement": {"margin": 0.01, "all methods": {"on_each_member's_sign": {"agree": 9, "disagree": 0}, "on_each_pair's_order": {"agree": 28, "disagree": 5, "too_close_to_tell": 3}}, "LAK against TASK": {"on_each_member's_sign": {"agree": 9, "disagree": 0}, "on_each_pair's_order": {"agree": 33, "disagree": 2, "too_close_to_tell": 1}, "mean_difference": -0.28, "mean_absolute_difference_as_percent_of_the_mean_size": 14.7, "mean_absolute_difference_in_changes_between_members_as_percent_of_their_mean_size": 20.0}, "r²SCAN against TASK": {"on_each_member's_sign": {"agree": 8, "disagree": 0}, "on_each_pair's_order": {"agree": 20, "disagree": 5, "too_close_to_tell": 3}, "mean_difference": -0.646, "mean_absolute_difference_as_percent_of_the_mean_size": 24.5, "mean_absolute_difference_in_changes_between_members_as_percent_of_their_mean_size": 30.3}}}, {"quantity": "the change in the gap between the host's band edges, at the undoped lattice, in eV", "methods_and_checks": ["Plane-wave PAW calculations in VASP 6.6.1 (our patched build) of ordered supercells with the undoped lattice, on r²SCAN's structures (with rVV10 in a layered host), with no spin–orbit coupling. Our own script unfolds their bands onto the host's. None of these functionals has the carriers' dynamical screening, which narrows a real doped crystal's gap, and only the hybrid has part of their exchange. The gap's narrowing by carriers missed our check: for Si in β-Ga₂O₃ and Zn in GaAs, HSE06 gave only about 12% of that inferred from measurements, and the meta-GGAs about 5%. For 11 isovalent dopants in tetrahedral hosts and In₂O₃, HSE06's change of gap, with the lattice free, always had the measured sign, and a median error of 0.02 eV, or 18% (15 to 34% in the meta-GGAs). It missed our check on the differences between one host's dopants. The array's shape matters. For 147 dopants in two shapes of cell, scaled to one concentration, r²SCAN's change of gap differed by a median of 0.012 eV (28% of it), and for one in ten by over 0.04 eV, or more than its own size. The edges are the host's own, at Γ and at Γ, and each is the mean of any states that the dopant splits, at one k-point of the cell. Its own states, a split-off one or another valley may lie further into the gap."], "members": [{"member": "Si", "r²SCAN": 0.001, "TASK": 0.003, "LAK": -0.004}, {"member": "Ti", "note": "In TASK and LAK other states lie between the host's edges, so the cell's own gap is narrower.", "r²SCAN": 0.095, "TASK": 0.094, "LAK": 0.101}, {"member": "Zr", "r²SCAN": 0.117, "TASK": 0.119, "LAK": 0.118}, {"member": "Nb", "note": "In r²SCAN, TASK and LAK it has a moment. In r²SCAN, TASK and LAK other states lie between the host's edges, so the cell's own gap is narrower.", "r²SCAN": 0.115, "TASK": 0.114, "LAK": 0.115}, {"member": "Mo", "note": "In r²SCAN, TASK and LAK it has a moment. In r²SCAN, TASK and LAK other states lie between the host's edges, so the cell's own gap is narrower.", "r²SCAN": 0.106, "TASK": 0.106, "LAK": 0.107}, {"member": "Sn", "r²SCAN": 0.049, "TASK": 0.05, "LAK": 0.053}, {"member": "Sb", "r²SCAN": -0.033, "TASK": -0.058, "LAK": -0.032}, {"member": "Ce", "note": "Another site or form lies close, and the other methods might prefer it. In TASK and LAK other states lie between the host's edges, so the cell's own gap is narrower.", "r²SCAN": 0.128, "TASK": 0.128, "LAK": 0.13}, {"member": "Hf", "r²SCAN": 0.109, "TASK": 0.111, "LAK": 0.109}, {"member": "Ta", "note": "In r²SCAN, TASK and LAK it has a moment. In r²SCAN and LAK its own states pin the Fermi level, so its carriers are a rough estimate, which is very sensitive to its bonds and the k-mesh. In TASK other states lie between the host's edges, so the cell's own gap is narrower.", "r²SCAN": 0.105, "TASK": 0.112, "LAK": 0.098}, {"member": "W", "note": "Another site or form lies close, and the other methods might prefer it. In r²SCAN, TASK and LAK it has a moment. In r²SCAN its own states pin the Fermi level, so its carriers are a rough estimate, which is very sensitive to its bonds and the k-mesh. In TASK and LAK other states lie between the host's edges, so the cell's own gap is narrower.", "r²SCAN": 0.101, "TASK": 0.099, "LAK": 0.1}], "agreement": {"margin": 0.01, "all methods": {"on_each_member's_sign": {"agree": 10, "disagree": 0, "too_close_to_tell": 1}, "on_each_pair's_order": {"agree": 38, "disagree": 0, "too_close_to_tell": 17}}, "TASK against r²SCAN": {"on_each_member's_sign": {"agree": 10, "disagree": 0, "too_close_to_tell": 1}, "on_each_pair's_order": {"agree": 40, "disagree": 0, "too_close_to_tell": 15}, "mean_difference": -0.00136, "mean_absolute_difference_as_percent_of_the_mean_size": 4.5, "mean_absolute_difference_in_changes_between_members_as_percent_of_their_mean_size": 12.8}, "LAK against r²SCAN": {"on_each_member's_sign": {"agree": 10, "disagree": 0, "too_close_to_tell": 1}, "on_each_pair's_order": {"agree": 40, "disagree": 0, "too_close_to_tell": 15}, "mean_difference": 0.000182, "mean_absolute_difference_as_percent_of_the_mean_size": 2.9, "mean_absolute_difference_in_changes_between_members_as_percent_of_their_mean_size": 7.5}}}, {"quantity": "the change in the gap once the lattice is free, in eV", "methods_and_checks": ["Plane-wave PAW calculations in VASP 6.6.1 (our patched build) of ordered supercells with the undoped lattice, on r²SCAN's structures (with rVV10 in a layered host), with no spin–orbit coupling. Our own script unfolds their bands onto the host's. None of these functionals has the carriers' dynamical screening, which narrows a real doped crystal's gap, and only the hybrid has part of their exchange. The gap's narrowing by carriers missed our check: for Si in β-Ga₂O₃ and Zn in GaAs, HSE06 gave only about 12% of that inferred from measurements, and the meta-GGAs about 5%. For 11 isovalent dopants in tetrahedral hosts and In₂O₃, HSE06's change of gap, with the lattice free, always had the measured sign, and a median error of 0.02 eV, or 18% (15 to 34% in the meta-GGAs). It missed our check on the differences between one host's dopants. The array's shape matters. For 147 dopants in two shapes of cell, scaled to one concentration, r²SCAN's change of gap differed by a median of 0.012 eV (28% of it), and for one in ten by over 0.04 eV, or more than its own size. The edges are the host's own, at Γ and at Γ, and each is the mean of any states that the dopant splits, at one k-point of the cell. Its own states, a split-off one or another valley may lie further into the gap. To that is added the undoped host's change of gap, in r²SCAN, under the strain that would free the doped cell."], "members": [{"member": "Si", "r²SCAN": 0.051, "TASK": 0.053, "LAK": 0.046}, {"member": "Ti", "note": "In TASK and LAK other states lie between the host's edges, so the cell's own gap is narrower.", "r²SCAN": 0.059, "TASK": 0.058, "LAK": 0.065}, {"member": "Zr", "r²SCAN": 0.003, "TASK": 0.004, "LAK": 0.004}, {"member": "Nb", "note": "In r²SCAN, TASK and LAK it has a moment. In r²SCAN, TASK and LAK other states lie between the host's edges, so the cell's own gap is narrower.", "r²SCAN": 0.02, "TASK": 0.019, "LAK": 0.02}, {"member": "Mo", "note": "In r²SCAN, TASK and LAK it has a moment. In r²SCAN, TASK and LAK other states lie between the host's edges, so the cell's own gap is narrower.", "r²SCAN": 0.03, "TASK": 0.029, "LAK": 0.031}, {"member": "Sn", "r²SCAN": -0.039, "TASK": -0.038, "LAK": -0.035}, {"member": "Sb", "r²SCAN": -0.182, "TASK": -0.207, "LAK": -0.181}, {"member": "Ce", "note": "Another site or form lies close, and the other methods might prefer it. In TASK and LAK other states lie between the host's edges, so the cell's own gap is narrower.", "r²SCAN": -0.066, "TASK": -0.066, "LAK": -0.064}, {"member": "Hf", "r²SCAN": 0.008, "TASK": 0.011, "LAK": 0.009}, {"member": "Ta", "note": "In r²SCAN, TASK and LAK it has a moment. In r²SCAN and LAK its own states pin the Fermi level, so its carriers are a rough estimate, which is very sensitive to its bonds and the k-mesh. In TASK other states lie between the host's edges, so the cell's own gap is narrower.", "r²SCAN": -0.002, "TASK": 0.005, "LAK": -0.009}, {"member": "W", "note": "Another site or form lies close, and the other methods might prefer it. In r²SCAN, TASK and LAK it has a moment. In r²SCAN its own states pin the Fermi level, so its carriers are a rough estimate, which is very sensitive to its bonds and the k-mesh. In TASK and LAK other states lie between the host's edges, so the cell's own gap is narrower.", "r²SCAN": 0.011, "TASK": 0.009, "LAK": 0.01}], "agreement": {"margin": 0.01, "all methods": {"on_each_member's_sign": {"agree": 7, "disagree": 0, "too_close_to_tell": 4}, "on_each_pair's_order": {"agree": 45, "disagree": 0, "too_close_to_tell": 10}}, "TASK against r²SCAN": {"on_each_member's_sign": {"agree": 7, "disagree": 0, "too_close_to_tell": 4}, "on_each_pair's_order": {"agree": 45, "disagree": 0, "too_close_to_tell": 10}, "mean_difference": -0.00145, "mean_absolute_difference_as_percent_of_the_mean_size": 9.3, "mean_absolute_difference_in_changes_between_members_as_percent_of_their_mean_size": 10.1}, "LAK against r²SCAN": {"on_each_member's_sign": {"agree": 7, "disagree": 0, "too_close_to_tell": 4}, "on_each_pair's_order": {"agree": 47, "disagree": 0, "too_close_to_tell": 8}, "mean_difference": 0.000273, "mean_absolute_difference_as_percent_of_the_mean_size": 6.2, "mean_absolute_difference_in_changes_between_members_as_percent_of_their_mean_size": 5.8}}}, {"quantity": "the lattice's mean linear strain over the dopants' density, in Å³", "methods_and_checks": [{"for": ["Si", "Ti", "Zr", "Nb", "Mo", "Sn", "Sb", "Ce", "Hf"], "about": "r²SCAN in VASP 6.6.1 (our patched build): the stress of an ordered supercell, relaxed at the undoped lattice, over the host's stiffness. Against measured lattices, for 17 dopants in Si, Ge, diamond, GaAs, GaSb and two oxides, the median error in the strain over the dopants' density was 0.25 Å³, or 9%, with every sign right, which passed our check. In those oxides, Nb's in SrTiO₃ was 1% too large, and Sn's in In₂O₃ 37% too small. It has no layered host."}, {"for": ["Ta", "W"], "about": "r²SCAN in VASP 6.6.1 (our patched build): the stress of an ordered supercell, relaxed at the undoped lattice, over the host's stiffness. Against measured lattices, for 17 dopants in Si, Ge, diamond, GaAs, GaSb and two oxides, the median error in the strain over the dopants' density was 0.25 Å³, or 9%, with every sign right, which passed our check. In those oxides, Nb's in SrTiO₃ was 1% too large, and Sn's in In₂O₃ 37% too small. It has no layered host. "}], "members": [{"member": "Si", "r²SCAN": -1.58}, {"member": "Ti", "note": "In TASK and LAK other states lie between the host's edges, so the cell's own gap is narrower.", "r²SCAN": 1.21}, {"member": "Zr", "r²SCAN": 3.61}, {"member": "Nb", "note": "In r²SCAN, TASK and LAK it has a moment. In r²SCAN, TASK and LAK other states lie between the host's edges, so the cell's own gap is narrower.", "r²SCAN": 2.76}, {"member": "Mo", "note": "In r²SCAN, TASK and LAK it has a moment. In r²SCAN, TASK and LAK other states lie between the host's edges, so the cell's own gap is narrower.", "r²SCAN": 2.28}, {"member": "Sn", "r²SCAN": 2.76}, {"member": "Sb", "r²SCAN": 4.65}, {"member": "Ce", "note": "Another site or form lies close, and the other methods might prefer it. In TASK and LAK other states lie between the host's edges, so the cell's own gap is narrower.", "r²SCAN": 6.11}, {"member": "Hf", "r²SCAN": 3.17}, {"member": "Ta", "note": "In r²SCAN, TASK and LAK it has a moment. In r²SCAN and LAK its own states pin the Fermi level, so its carriers are a rough estimate, which is very sensitive to its bonds and the k-mesh. In TASK other states lie between the host's edges, so the cell's own gap is narrower.", "r²SCAN": 3.15}, {"member": "W", "note": "Another site or form lies close, and the other methods might prefer it. In r²SCAN, TASK and LAK it has a moment. In r²SCAN its own states pin the Fermi level, so its carriers are a rough estimate, which is very sensitive to its bonds and the k-mesh. In TASK and LAK other states lie between the host's edges, so the cell's own gap is narrower.", "r²SCAN": 2.67}]}, {"quantity": "the scattering potential for electrons, in eV Å³", "methods_and_checks": ["Plane-wave PAW calculations in VASP 6.6.1 (our patched build) of ordered supercells with the undoped lattice, on r²SCAN's structures (with rVV10 in a layered host), with no spin–orbit coupling. Our own script unfolds their bands onto the host's. The array folds host states near the conduction edge onto each other, and the dopant's self-consistent potential mixes them. The scattering potential is the root-mean-square matrix element between those that first become nearly level, about 1.07 eV from the edge and 0.62 Å⁻¹ apart, times the cell's volume. Where a second band is nearly level at the same wavevector, the mean includes the element with it too, which may be zero by symmetry. In the Born approximation the rate of scattering between them goes as its square. It isn't a mobility, and says nothing of scattering between other states. It's left out where the dopant mixes them strongly with further levels. It hasn't been checked against measurements."], "members": [{"member": "Si", "r²SCAN": 41.0, "TASK": 45.0, "LAK": 41.0}, {"member": "Ti", "note": "In TASK and LAK other states lie between the host's edges, so the cell's own gap is narrower.", "r²SCAN": 55.0, "TASK": 50.0, "LAK": 52.0}, {"member": "Zr", "r²SCAN": 12.0, "TASK": 9.0, "LAK": 12.0}, {"member": "Nb", "note": "In r²SCAN, TASK and LAK it has a moment. In r²SCAN, TASK and LAK other states lie between the host's edges, so the cell's own gap is narrower.", "r²SCAN": 14.0, "TASK": 35.0}, {"member": "Mo", "note": "In r²SCAN, TASK and LAK it has a moment. In r²SCAN, TASK and LAK other states lie between the host's edges, so the cell's own gap is narrower.", "r²SCAN": 38.0, "TASK": 35.0, "LAK": 35.0}, {"member": "Sn", "r²SCAN": 9.0, "TASK": 11.0, "LAK": 8.0}, {"member": "Sb", "r²SCAN": 99.0, "TASK": 140.0, "LAK": 100.0}, {"member": "Ce", "note": "Another site or form lies close, and the other methods might prefer it. In TASK and LAK other states lie between the host's edges, so the cell's own gap is narrower.", "TASK": 26.0, "LAK": 39.0}, {"member": "Hf", "r²SCAN": 16.0, "TASK": 16.0, "LAK": 17.0}, {"member": "Ta", "note": "In r²SCAN, TASK and LAK it has a moment. In r²SCAN and LAK its own states pin the Fermi level, so its carriers are a rough estimate, which is very sensitive to its bonds and the k-mesh. In TASK other states lie between the host's edges, so the cell's own gap is narrower.", "r²SCAN": 16.0, "TASK": 22.0, "LAK": 21.0}, {"member": "W", "note": "Another site or form lies close, and the other methods might prefer it. In r²SCAN, TASK and LAK it has a moment. In r²SCAN its own states pin the Fermi level, so its carriers are a rough estimate, which is very sensitive to its bonds and the k-mesh. In TASK and LAK other states lie between the host's edges, so the cell's own gap is narrower.", "r²SCAN": 28.0, "TASK": 30.0, "LAK": 30.0}], "agreement": {"margin": 10.0, "all methods": {"on_each_member's_sign": {"agree": 9, "disagree": 0, "too_close_to_tell": 2}, "on_each_pair's_order": {"agree": 32, "disagree": 0, "too_close_to_tell": 22}}, "r²SCAN against TASK": {"on_each_member's_sign": {"agree": 8, "disagree": 0, "too_close_to_tell": 2}, "on_each_pair's_order": {"agree": 28, "disagree": 0, "too_close_to_tell": 17}, "mean_difference": -6.5, "mean_absolute_difference_as_percent_of_the_mean_size": 22.1, "mean_absolute_difference_in_changes_between_members_as_percent_of_their_mean_size": 38.9}, "LAK against TASK": {"on_each_member's_sign": {"agree": 8, "disagree": 0, "too_close_to_tell": 2}, "on_each_pair's_order": {"agree": 31, "disagree": 0, "too_close_to_tell": 14}, "mean_difference": -2.9, "mean_absolute_difference_as_percent_of_the_mean_size": 17.4, "mean_absolute_difference_in_changes_between_members_as_percent_of_their_mean_size": 34.0}}}, {"quantity": "the Fermi level's depth into the conduction band, in eV", "methods_and_checks": ["Plane-wave PAW calculations in VASP 6.6.1 (our patched build) of ordered supercells with the undoped lattice, on r²SCAN's structures (with rVV10 in a layered host), with no spin–orbit coupling. Our own script unfolds their bands onto the host's. The rise of the absorption edge, or of the Fermi level over the valence edge, missed our check: for 10 donors in oxides and GaN, HSE06's was always above the measured one, by a median of 0.24 eV, or 82%, and the meta-GGAs' by 0.23 to 0.29 eV. It had the right order in 39 of the 41 pairs of one lab's samples that differ by over 0.05 eV. Between two shapes of cell, for 120 donors and acceptors in r²SCAN, the dopant's effect on the Fermi level differed by a median of 0.006 eV (2% of its depth), and for one in ten by over 0.04 eV (9%). Its effect on the mass differed by under 4% of the mass for nine in ten."], "members": [{"member": "Sb", "r²SCAN": 0.877, "TASK": 0.799, "LAK": 0.853}, {"member": "Ta", "note": "In r²SCAN, TASK and LAK it has a moment. In r²SCAN and LAK its own states pin the Fermi level, so its carriers are a rough estimate, which is very sensitive to its bonds and the k-mesh. In TASK other states lie between the host's edges, so the cell's own gap is narrower.", "r²SCAN": 0.414, "LAK": 0.121}, {"member": "W", "note": "Another site or form lies close, and the other methods might prefer it. In r²SCAN, TASK and LAK it has a moment. In r²SCAN its own states pin the Fermi level, so its carriers are a rough estimate, which is very sensitive to its bonds and the k-mesh. In TASK and LAK other states lie between the host's edges, so the cell's own gap is narrower.", "r²SCAN": 0.238}], "agreement": {"margin": 0.03, "all methods": {"on_each_member's_sign": {"agree": 2, "disagree": 0}, "on_each_pair's_order": {"agree": 1, "disagree": 0}}, "LAK against r²SCAN": {"on_each_member's_sign": {"agree": 2, "disagree": 0}, "on_each_pair's_order": {"agree": 1, "disagree": 0}, "mean_difference": -0.159, "mean_absolute_difference_as_percent_of_the_mean_size": 24.6, "mean_absolute_difference_in_changes_between_members_as_percent_of_their_mean_size": 58.1}}}, {"quantity": "the rise of the vertical absorption edge with electrons, at the undoped lattice, in eV", "methods_and_checks": ["Plane-wave PAW calculations in VASP 6.6.1 (our patched build) of ordered supercells with the undoped lattice, on r²SCAN's structures (with rVV10 in a layered host), with no spin–orbit coupling. Our own script unfolds their bands onto the host's. None of these functionals has the carriers' dynamical screening, which narrows a real doped crystal's gap, and only the hybrid has part of their exchange. The rise of the absorption edge, or of the Fermi level over the valence edge, missed our check: for 10 donors in oxides and GaN, HSE06's was always above the measured one, by a median of 0.24 eV, or 82%, and the meta-GGAs' by 0.23 to 0.29 eV. It had the right order in 39 of the 41 pairs of one lab's samples that differ by over 0.05 eV."], "members": [{"member": "Sb", "r²SCAN": 0.991, "TASK": 0.893, "LAK": 0.969}, {"member": "Ta", "note": "In r²SCAN, TASK and LAK it has a moment. In r²SCAN and LAK its own states pin the Fermi level, so its carriers are a rough estimate, which is very sensitive to its bonds and the k-mesh. In TASK other states lie between the host's edges, so the cell's own gap is narrower.", "r²SCAN": 0.58, "LAK": 0.235}, {"member": "W", "note": "Another site or form lies close, and the other methods might prefer it. In r²SCAN, TASK and LAK it has a moment. In r²SCAN its own states pin the Fermi level, so its carriers are a rough estimate, which is very sensitive to its bonds and the k-mesh. In TASK and LAK other states lie between the host's edges, so the cell's own gap is narrower.", "r²SCAN": 0.37}], "agreement": {"margin": 0.03, "all methods": {"on_each_member's_sign": {"agree": 2, "disagree": 0}, "on_each_pair's_order": {"agree": 1, "disagree": 0}}, "LAK against r²SCAN": {"on_each_member's_sign": {"agree": 2, "disagree": 0}, "on_each_pair's_order": {"agree": 1, "disagree": 0}, "mean_difference": -0.183, "mean_absolute_difference_as_percent_of_the_mean_size": 23.4, "mean_absolute_difference_in_changes_between_members_as_percent_of_their_mean_size": 78.6}}}]}